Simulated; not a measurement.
{"formula": "BaAu2F8", "space_group": "I422", "property": "orbital make-up of the electronic states", "method": {"name": "r²SCAN, with Löwdin's projections of the states", "program": "our DFT code", "known_error": "In our tests on 61 crystals, our DFT code and VASP agreed within 0.05 eV on a centre and 1 point on a share nine times in ten, but another choice of orbitals often changes a share by 10 to 60% of itself, and typically moves a centre by 0.1 eV, or by 0.3 for an early metal's d and 0.7 for a metal's p."}, "notes": ["Our DFT code projects the states on free atoms' orbitals, made orthogonal by Löwdin's method, and our own script averages over energy, so counts and shares are approximate.", "A shell's centre is the mean energy of the middle 80% of its filled states, over all its element's atoms, and its marks are the means around their 10% and 90% points. Its count includes its share of the bonds, so a formally empty shell has one too.", "What a shell has below the lowest energy that is counted, as in the 2s bands of N, O and F, is left out, so its count can be short.", "Energies are from the valence-band top, and states are counted down to −12 eV, or −17 for Ba 5p. A shell may have gaps between its marks, so its centre is a mean and needn't be a level. Weight in a distant band can pull a mark far out, and the centre too.", "The shares of the highest filled and the lowest empty state are means over any states that are degenerate with them. Those within 0.3 eV can differ, since a flatter band nearby can outweigh that state.", "The rest of the states lies in shells that aren't named, such as most elements' outer s, or in no orbital, as between the atoms. Most metals' empty p shells aren't projected on, so their neighbours' counts and shares take in part of that weight.", "The empty d shell of Ba is projected on for the shares, and not for the counts.", "The d shell of Ba is wide enough to take in part of the neighbours' states, so its weight in the filled states can be too high.", "These states are calculated without spin–orbit coupling, which would split Au 5d and Ba 5p.", "The remaining notes are on the crystal's structure and ground state.", "In our tests on compounds of Rh, Ir, Pd, Pt or Au with oxygen or a halogen, the gap in r²SCAN was typically 30 to 50% narrower than HSE06's, which may itself be too wide.", "With spin–orbit coupling a gap in r²SCAN is usually too narrow, so it needn't be nearer the real one than the gap without."], "caution": "The crystal's structure or ground state is in some doubt; see the notes after the results.", "structure": {"cell": {"a": 5.823, "c": 11.927}, "sites": [["Ba", "2a", 0, 0, 0], ["Au", "4d", 0, 0.5, 0.25], ["F", "16k", 0.163, 0.3303, 0.8643]], "relaxed_in": "r²SCAN", "starting_structure": "a calculated one from the Alexandria database"}, "values": {"filled_shells": {"Ba 5p": {"electrons_per_atom": 6.0, "centre_eV": -9.54, "lower_mark_eV": -9.6, "upper_mark_eV": -8.1}, "Au 5d": {"electrons_per_atom": 8.6, "centre_eV": -2.64, "lower_mark_eV": -5.7, "upper_mark_eV": -0.3}, "F 2p": {"electrons_per_atom": 5.6, "centre_eV": -2.71, "lower_mark_eV": -5.3, "upper_mark_eV": -0.6}}, "shares_within_0.3_eV_of_the_valence_band_top_percent": {"F 2p": 52, "Au 5d": 45, "Ba 5d": 1, "the rest": 2}, "shares_within_0.3_eV_of_the_conduction_band_bottom_percent": {"Au 5d": 50, "F 2p": 44, "Ba 5d": 1, "the rest": 5}, "shares_of_the_highest_filled_state_percent": {"F 2p": 54, "Au 5d": 43, "the rest": 3}, "shares_of_the_lowest_empty_state_percent": {"Au 5d": 50, "F 2p": 41, "Ba 5d": 4, "the rest": 5}}, "ground_state": {"method": "r²SCAN", "program": "our DFT code", "energy_above_hull_meV_per_atom": 23, "magnetic_order": "none"}, "notes_on_the_results": {"notes": ["The highest energy at which Ba 5p holds most of the states is −9.48 eV, and the next band begins 3.25 eV above that.", "The remaining notes are on the crystal's structure and ground state.", "The crystal lies 23 meV per atom above another structure of this formula, a measured one (COD 1510360) in space group I-4."]}, "run_times": {"this_property": ["Our DFT code, r²SCAN single point with density of states, 2 runs (11 atoms, 5×5×5 k-mesh, 11×11×11 k-mesh for the density of states): 18 to 19 s each on 16 vCPUs (AMD EPYC).", "Of these, the runs added for the analysis of the shells (methods run: r²SCAN) used 5.1 vCPU-minutes.", "Of these, the runs added for the analysis of the band edges (methods run: r²SCAN) used 4.8 vCPU-minutes.", "A calculation may also rest on runs that weren't added for it."]}}